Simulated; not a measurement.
{"title": "Infrared bands before and after a step. Ligand exchange on a hydrogen-ended face, on Ge(100)-(2×1), with one H on each dimer atom: MoO₂Cl₂ binds at Ge–H and loses Cl as HCl", "sort": "ligand exchange on a hydrogen-ended face", "process": "Steps of this sort occur in a precursor's half-cycle of atomic layer deposition. These molecules and this surface are one of many combinations that were calculated for comparison, and need not be a working process.", "equation": "Ge–H* + MoO₂Cl₂ → Ge–MoO₂Cl* + HCl", "notation": "A star marks what is bound to the surface.", "surface": "Ge(100)-(2×1), with one H on each dimer atom", "molecules": ["MoO₂Cl₂, dichlorodioxomolybdenum", "HCl, hydrogen chloride"], "series": [{"series": "on several surfaces: MoO₂Cl₂ binds at X–H and loses Cl as HCl", "what_changes": "the surface", "here": "Ge(100)-(2×1), with one H on each dimer atom"}], "method": {"structures": "The slab was cut from the bulk crystal, with 7 atomic layers and an H-capped back. The lowest 2 layers and their H are held. The cell has r²SCAN+rVV10's own lattice constants. A learned potential (or in a few steps a rule) proposed the step's product, and r²SCAN+rVV10 in our DFT code relaxed it and the surface before the step. Lower forms may exist. The periodic cell is 11.31 by 11.31 Å at 90°, with about 10 Å of vacuum along z. For this record each method relaxed all but the 32 held atoms again, in that same cell, by our quasi-Newton optimiser on VASP's forces, to 0.015 eV/Å unless a doubt says otherwise.", "dft": "Plane-wave PAW DFT in VASP 6.6.1, with a cutoff of 520 eV, a 2×2 mesh of k-points shifted from Γ by 0.5 and 0.5 of a step, Gaussian smearing of 0.01 eV, a dipole correction, and no spin unless a note says so. The slab's Ge has no semicore shells, but for some or all of the atoms that move. A value is r²SCAN+rVV10's unless it names another method.", "vibrations": "Each method's force constants are from central differences of its forces, at ±0.03 Å, or ±0.015 Å for an H on C, N, O, F or another H. Only the atoms whose positions are listed move: the added and the reacting groups, some other groups whose bond to H the step stretches, shortens or turns, and some of the atoms that hold them. The others are held in place, and atoms that a translation of the slab relates share their constants.", "bands": "A band gathers nearby modes with one assignment, and gives their summed intensity and their mean wavenumber, weighted by the intensities of r²SCAN+rVV10's modes. Another method's modes, and those with every moving H replaced by D, are matched by overlap, and left out where that is poor. Modes under 300 cm⁻¹ aren't given, nor the slab's own, nor most that are dark because like groups move out of phase. A band's coupling is the kinetic energy that the held neighbours would have as free masses, as a share of its own. It's stated from 4%, where the band is less sure, and the band is left out from 8%, or from 30% for a ligand's own motion. Some that are given still lie among the slab's own phonons, and would mix with them.", "assignments": "Our code makes the assignments, by each bond's share of the potential energy and the bends' kinetic energies. Shares are rough for bends, and for bonds in a ring or a bridge, so a name with a share under half is unsure too. “On” lists a group's bonded neighbours, and a dash says nothing of a bond's order. Symmetric and antisymmetric compare a bridge's bonds to like atoms, and otherwise the like bonds of the atom that is named first. A skeletal bend changes the directions of the named atom's bonds to heavy atoms. Its share is scaled down above 1100 cm⁻¹, where such motion is mostly recoil. A force constant is the Cartesian one between the bond's two atoms, along the bond, and not a valence one.", "intensities": "An intensity is the usual double-harmonic one, per mole of cells, for only the named directions of the field. The normal one is from the slope of the whole cell's dipole, so it includes the slab's screening, and is that for a field in the vacuum. That slope is found from the forces in fields of ±0.1 V/Å. The in-plane one sums both directions, from PBEsol's Born charges by perturbation theory, with no dipole correction. These are rough on so few k-points, and what their sum misses zero by is taken off the slab's own heavy atoms. ", "anharmonicity": "“With anharmonicity” is an estimate for stretches of H, which takes each bond as a Morse oscillator whose exponent is from DFT's forces at ±0.06 Å, with one exponent for all of a carbon's H. It's rough for hydrogen-bonded groups."}, "known_errors": ["Against 31 measured bands of groups on semiconductors, r²SCAN+rVV10's wavenumbers (with anharmonicity for stretches of H, and otherwise harmonic) are a median 0.6% off, or 12 cm⁻¹, with 12 too high. 30 are within 6%, and the worst is 7% off. Of 23 differences of 20 cm⁻¹ or more between like bands, 23 have the right sign, and their median error is 30%. That passed our marks, which were a median of 2.5%, nine in ten within 6%, four signs in five, and differences to 50%.", "Intensities weren't checked on surfaces. In 21 measured bands of 8 small gases, r²SCAN+rVV10's are a median 18% off, and lie between 0.7 and 1.6 times the measured ones, which are themselves unsure by 10 to 20%.", "On 10 structures, letting one more shell of atoms move moved the bands above 1200 cm⁻¹ by a median of under 0.1% (at most 0.9%), and moved or split the lower ones by a median 0.7% (at most 7.4%). The former's intensities of over 10 km/mol changed by a median of under 1% (at most 87%).", "On 10 structures, a cutoff of 800 eV with finer grids (or on a metal a finer k-mesh and semicore shells) moved the bands above 1200 cm⁻¹ by a median 0.4% (at most 0.9%), and moved or split the lower ones by a median 0.2% (at most 2.1%). The former's intensities of over 10 km/mol changed by a median 3% (at most 25%).", "Wavenumbers are unscaled, and are for this one structure at rest, with its periodic images moving in phase. Overtones, Fermi resonances, line widths, temperature, other conformers and sites, and coupling to groups that are held are all left out."], "before_the_step": {"moving_atoms": "Ge₃H₃", "modes_given": "9 of 18", "bands": [{"assignment": "Ge–H stretch of GeH on three Ge", "at": "Ge50 Ge51 Ge52", "modes": 3, "harmonic_per_cm": {"r²SCAN+rVV10": 2059, "rev-vdW-DF2": 1966, "PBEsol": 1997}, "range_per_cm": [2055, 2061], "with_anharmonicity_per_cm": 1977, "harmonic_with_D_per_cm": 1466, "bond_Å": {"r²SCAN+rVV10": 1.541, "rev-vdW-DF2": 1.557, "PBEsol": 1.549}, "force_constant_eV_per_Å2": 15.0}, {"assignment": "bend of GeH on three Ge", "at": "Ge50 Ge51 Ge52", "modes": 6, "harmonic_per_cm": {"r²SCAN+rVV10": 554, "rev-vdW-DF2": 516, "PBEsol": 526}, "range_per_cm": [549, 559], "harmonic_with_D_per_cm": 395, "normal_intensity_km_per_mol": {"r²SCAN+rVV10": 0.9, "rev-vdW-DF2": 0.8, "PBEsol": 0.7}}], "agreement": "rev-vdW-DF2's wavenumbers lie a mean 5.7% below r²SCAN+rVV10's. PBEsol's wavenumbers lie a mean 4.0% below r²SCAN+rVV10's.", "positions_Å": "Ge50 9.02 7.95 14.04; Ge51 5.12 0.53 14.04; Ge52 7.95 3.36 14.04; H74 8.64 8.33 15.48; H75 5.50 0.15 15.49; H76 8.33 2.98 15.48"}, "after_the_step": {"moving_atoms": "MoGe₃H₂O₂Cl", "modes_given": "10 of 27", "bands": [{"assignment": "Ge–H stretch of GeH on three Ge", "at": "Ge51 Ge52", "modes": 2, "harmonic_per_cm": {"r²SCAN+rVV10": 2087, "rev-vdW-DF2": 1997, "PBEsol": 2014}, "range_per_cm": [2077, 2093], "with_anharmonicity_per_cm": 2007, "harmonic_with_D_per_cm": 1486, "bond_Å": {"r²SCAN+rVV10": 1.537, "rev-vdW-DF2": 1.551, "PBEsol": 1.546}, "force_constant_eV_per_Å2": 15.4}, {"assignment": "symmetric Mo–O stretch of O on Mo", "at": "O82", "modes": 1, "harmonic_per_cm": {"r²SCAN+rVV10": 1010, "rev-vdW-DF2": 974, "PBEsol": 996}, "harmonic_with_D_per_cm": 1010, "bond_Å": {"r²SCAN+rVV10": 1.685, "rev-vdW-DF2": 1.698, "PBEsol": 1.688}, "force_constant_eV_per_Å2": 49.3}, {"assignment": "antisymmetric Mo–O stretch of O on Mo", "at": "O83", "modes": 1, "harmonic_per_cm": {"r²SCAN+rVV10": 970, "rev-vdW-DF2": 938, "PBEsol": 964}, "harmonic_with_D_per_cm": 970, "bond_Å": {"r²SCAN+rVV10": 1.69, "rev-vdW-DF2": 1.703, "PBEsol": 1.691}, "force_constant_eV_per_Å2": 48.0}, {"assignment": "bend of GeH on three Ge", "at": "Ge51 Ge52", "modes": 4, "harmonic_per_cm": {"r²SCAN+rVV10": 552, "rev-vdW-DF2": 515, "PBEsol": 523}, "range_per_cm": [547, 571], "harmonic_with_D_per_cm": 394, "normal_intensity_km_per_mol": {"r²SCAN+rVV10": 0.7, "rev-vdW-DF2": 0.7, "PBEsol": 0.5}}, {"assignment": "Mo–Cl stretch of Cl on Mo", "at": "Cl84", "mixed_with": "skeletal bend at Mo on Cl, Ge and two O (18%)", "modes": 1, "harmonic_per_cm": {"r²SCAN+rVV10": 427, "rev-vdW-DF2": 412, "PBEsol": 427}, "harmonic_with_D_per_cm": 427, "bond_Å": {"r²SCAN+rVV10": 2.267, "rev-vdW-DF2": 2.274, "PBEsol": 2.256}, "force_constant_eV_per_Å2": 15.3}, {"assignment": "skeletal bend at Mo on Cl, Ge and two O", "at": "Mo81", "share_percent": 79, "modes": 1, "harmonic_per_cm": {"r²SCAN+rVV10": 330, "rev-vdW-DF2": 313, "PBEsol": 324}, "harmonic_with_D_per_cm": 330, "normal_intensity_km_per_mol": {"r²SCAN+rVV10": 0.2, "rev-vdW-DF2": 0.0, "PBEsol": 0.2}}], "agreement": "rev-vdW-DF2's wavenumbers lie a mean 4.4% below r²SCAN+rVV10's, and it agrees on the order of 3 of 3 pairs of bands 20 to 200 cm⁻¹ apart. PBEsol's wavenumbers lie a mean 2.1% below r²SCAN+rVV10's, and it agrees on the order of 3 of 3 pairs of bands 20 to 200 cm⁻¹ apart.", "positions_Å": "Ge50 9.03 7.97 14.02; Ge51 5.11 11.86 14.05; Ge52 7.95 14.67 14.04; H75 5.47 11.50 15.50; H76 8.33 14.30 15.48; Mo81 8.02 9.06 16.11; O82 9.01 8.63 17.41; O83 8.20 10.70 15.77; Cl84 5.86 8.44 16.38"}, "difference_spectrum": {"about": "r²SCAN+rVV10's harmonic spectrum of the moving groups alone, after the step less before, for a field along the normal, with Gaussian lines 20 cm⁻¹ wide at half height. These are its largest peaks above 1080 cm⁻¹ that come from the bands given, each as the km/mol of one line of the same height. A band that only shifts makes a loss beside a gain, though one of the two can be too low or too weak to be listed. Gases aren't included. Nor are any groups that were held, whose intensities can change by as much or more, as an adsorbate screens or turns them.", "peaks": [{"per_cm": 2090, "mostly": "Ge–H stretch of GeH on three Ge"}, {"per_cm": 2061, "mostly": "Ge–H stretch of GeH on three Ge"}], "held_groups": "By PBEsol's forces in fields of ±0.1 V/Å, and with each bond as a local mode, the held bonds' stretches' summed normal intensity goes from 127 to 58 km/mol for 5 Ge–H."}, "run_times": ["r²SCAN+rVV10 relaxation in VASP, after a rough warm-up in PBEsol, 2 runs (80 to 83 atoms): 777 to 989 s each on 32 vCPUs (AMD EPYC).", "r²SCAN+rVV10 force constants and dipole derivatives by finite differences in VASP, after a rough warm-up in PBEsol, 5 runs (80 to 83 atoms): 1,863 to 7,237 s each on 32 vCPUs (AMD EPYC).", "r²SCAN+rVV10 forces in two fields along the normal in VASP, after a rough warm-up in PBEsol, 2 runs (80 to 83 atoms): 799 to 838 s each on 32 vCPUs (AMD EPYC).", "rev-vdW-DF2 relaxation in VASP, after a rough warm-up in PBEsol, 2 runs (80 to 83 atoms): 814 to 2,576 s each on 16 vCPUs (AMD EPYC).", "rev-vdW-DF2 force constants and dipole derivatives by finite differences in VASP, after a rough warm-up in PBEsol, 5 runs (80 to 83 atoms): 2,098 to 12,855 s each on 16 vCPUs (AMD EPYC, Intel Xeon).", "rev-vdW-DF2 forces in two fields along the normal in VASP, after a rough warm-up in PBEsol, 2 runs (80 to 83 atoms): 401 to 662 s each on 16 vCPUs (AMD EPYC).", "PBEsol relaxation in VASP, after a rough warm-up in PBEsol, 2 runs (80 to 83 atoms): 380 to 1,348 s each on 16 vCPUs (AMD EPYC).", "PBEsol force constants and dipole derivatives by finite differences in VASP, after a rough warm-up in PBEsol, 5 runs (80 to 83 atoms): 1,240 to 7,365 s each on 16 vCPUs (AMD EPYC).", "PBEsol Born charges by perturbation theory in VASP, after a rough warm-up in PBEsol, 2 runs (80 to 83 atoms): 1,981 to 3,186 s each on 16 vCPUs (AMD EPYC, Intel Xeon).", "PBEsol forces in two fields along the normal in VASP, after a rough warm-up in PBEsol, 2 runs (80 to 83 atoms): 401 to 619 s each on 16 vCPUs (AMD EPYC)."]}